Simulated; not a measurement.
{"formula": "SrCaPd4", "space_group": "F-43m", "property": "orbital make-up of the electronic states", "method": {"name": "r²SCAN, with Löwdin's projections of the states", "program": "our DFT code", "known_error": "In our tests on 61 crystals, our DFT code and VASP agreed within 0.05 eV on a centre and 1 point on a share nine times in ten, but another choice of orbitals often changes a share by 10 to 60% of itself, and typically moves a centre by 0.1 eV, or by 0.3 for an early metal's d and 0.7 for a metal's p."}, "notes": ["Our DFT code projects the states on free atoms' orbitals, made orthogonal by Löwdin's method, and our own script averages over energy, so counts and shares are approximate.", "A shell's centre is the mean energy of the middle 80% of its filled states, over all its element's atoms, and its marks are the means around their 10% and 90% points. Its count includes its share of the bonds, so a formally empty shell has one too.", "Energies are from the Fermi level, and states are counted down to −12 eV. A shell may have gaps between its marks, so its centre is a mean and needn't be a level. Weight in a distant band can pull a mark far out, and the centre too.", "Densities of states are of both spins, and are converged to about 5%, except beside narrow peaks and in dips. Those at the Fermi level are averaged over about 0.1 eV, so beside a steep edge they take in its tail.", "The rest of the states lies in shells that aren't named, such as most elements' outer s, or in no orbital, as between the atoms. Most metals' empty p shells aren't projected on, so their neighbours' counts and shares take in part of that weight.", "The empty d shells of Sr and Ca are projected on for the shares, and not for the counts.", "The d shells of Sr and Ca are wide enough to take in part of the neighbours' states, so their weight at the Fermi level can be too high."], "values": {"filled_shells": {"Pd 4d": {"electrons_per_atom": 9.5, "centre_eV": -2.75, "lower_mark_eV": -4.2, "upper_mark_eV": -1.3}}, "states_at_the_fermi_level_per_eV_per_atom": 0.44, "mean_states_per_eV_per_atom_in_ranges_from_the_fermi_level": {"−1.5 to 0 eV": 0.66, "−0.3 to 0 eV": 0.39, "0 to 0.3 eV": 0.47, "0 to 1.5 eV": 0.41}, "shares_at_the_fermi_level_percent": {"Pd 4d": 53, "Sr 4d": 8, "Ca 3d": 5, "the rest": 34}, "states_at_the_fermi_level_per_eV_per_atom_of_its_element": {"Sr 4d": 0.22, "Ca 3d": 0.13, "Pd 4d": 0.35}}, "structure": {"cell": {"a": 7.766}, "sites": [["Sr", "4a", 0, 0, 0], ["Ca", "4c", 0.25, 0.25, 0.25], ["Pd", "16e", 0.6247, 0.6247, 0.6247]], "relaxed_in": "r²SCAN", "starting_structure": "a calculated one from the Alexandria database"}, "ground_state": {"method": "r²SCAN", "program": "our DFT code", "energy_above_hull_meV_per_atom": 9, "magnetic_order": "none"}, "notes_on_the_results": {"notes": ["Within 1.5 eV of the Fermi level the density of states, per eV and atom and averaged over about 0.1 eV, is highest (1.37) at −1.35 eV. Within 1.5 eV of the Fermi level it is lowest (0.25) at +0.75 eV."]}, "run_times": {"this_property": ["Our DFT code, r²SCAN single point with density of states, 2 runs (6 atoms, 8×8×8 k-mesh, 15×15×15 k-mesh for the density of states): 36 to 38 s each on 4 vCPUs (AMD EPYC).", "Of these, the runs added for the analysis of the shells (methods run: r²SCAN) used 2.4 vCPU-minutes.", "Of these, the runs added for the analysis of the Fermi level (methods run: r²SCAN) used 2.5 vCPU-minutes.", "A calculation may also rest on runs that weren't added for it."]}}